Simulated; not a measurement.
{"formula": "PuSi2", "space_group": "P6/mmm", "property": "orbital make-up of the electronic states", "method": {"name": "r²SCAN, with Löwdin's projections of the states", "program": "our DFT code", "known_error": "In our tests on 61 crystals, our DFT code and VASP agreed within 0.05 eV on a centre and 1 point on a share nine times in ten, but another choice of orbitals often changes a share by 10 to 60% of itself, and typically moves a centre by 0.1 eV, or by 0.3 for an early metal's d and 0.7 for a metal's p."}, "notes": ["Our DFT code projects the states on free atoms' orbitals, made orthogonal by Löwdin's method, and our own script averages over energy, so counts and shares are approximate.", "A shell's centre is the mean energy of the middle 80% of its filled states, over all its element's atoms, and its marks are the means around their 10% and 90% points. Its count includes its share of the bonds, so a formally empty shell has one too.", "Energies are from the Fermi level, and states are counted down to −12 eV, or −17 for Pu 6d and Si 3p. A shell may have gaps between its marks, so its centre is a mean and needn't be a level. Weight in a distant band can pull a mark far out, and the centre too.", "In reality the 5f states of Pu are much changed by spin–orbit coupling and by correlation, which are left out, so their figures are only a rough guide.", "Densities of states are of both spins, and are converged to about 5%, except beside narrow peaks and in dips. Those at the Fermi level are averaged over about 0.1 eV, so beside a steep edge they take in its tail.", "The rest of the states lies in shells that aren't named, such as most elements' outer s, or in no orbital, as between the atoms. Most metals' empty p shells aren't projected on, so their neighbours' counts and shares take in part of that weight.", "The d shell of Pu is wide enough to take in part of the neighbours' states, so its weight in the filled states and at the Fermi level can be too high.", "The remaining notes are on the crystal's structure and ground state.", "A partly filled 5f shell has several states in r²SCAN, and a calculation can end in one that is up to 0.1 eV per atom above the lowest, with another gap and another ranking of the magnetic orders. In our tests, r²SCAN's volumes for metals with moments on plutonium ran from 6% too small to 10% too large.", "The ground state's moments on plutonium are the spins alone, without the orbital moments that spin–orbit coupling brings. The real moments on plutonium, and their order, may be quite different, and in many such metals they vanish.", "DFT can miss strong correlation in the 5f bands of plutonium, so the real states at the Fermi level may be quite different.", "r²SCAN can give a metal moments that are too large, or that the real one lacks, and can choose the wrong order."], "caution": "The crystal's structure or ground state is in some doubt; see the notes after the results.", "structure": {"cell": {"a": 4.022, "c": 4.021}, "sites": [["Pu", "1a", 0, 0, 0], ["Si", "2d", "1/3", "2/3", 0.5]], "relaxed_in": "r²SCAN", "starting_structure": "a calculated one from the Materials Project"}, "values": {"filled_shells": {"Pu 6d": {"electrons_per_atom": 2.6, "centre_eV": -3.54, "lower_mark_eV": -9.9, "upper_mark_eV": -0.7}, "Pu 5f": {"electrons_per_atom": 5.5, "centre_eV": -0.93, "lower_mark_eV": -1.7, "upper_mark_eV": -0.3}, "Si 3p": {"electrons_per_atom": 2.6, "centre_eV": -4.03, "lower_mark_eV": -8.4, "upper_mark_eV": -1.3}}, "states_at_the_fermi_level_per_eV_per_atom": 0.42, "mean_states_per_eV_per_atom_in_ranges_from_the_fermi_level": {"−1.5 to 0 eV": 1.4, "−0.3 to 0 eV": 0.91, "0 to 0.3 eV": 0.35, "0 to 1.5 eV": 0.75}, "shares_at_the_fermi_level_percent": {"Pu 5f": 67, "Pu 6d": 15, "Si 3p": 14, "the rest": 5}, "states_at_the_fermi_level_per_eV_per_atom_of_its_element": {"Pu 6d": 0.19, "Pu 5f": 0.85, "Si 3p": 0.087}}, "ground_state": {"method": "r²SCAN", "program": "our DFT code", "energy_above_hull_meV_per_atom": 0, "magnetic_order": "antiferromagnetic", "kind_of_order_is_decided_in_this_method": false}, "notes_on_the_results": {"notes": ["Within 1.5 eV of the Fermi level the density of states, per eV and atom and averaged over about 0.1 eV, is highest (2.12) at −0.95 eV. It stays above half of that from −1.18 to −0.18 eV. Within 1.5 eV of the Fermi level it is lowest (0.33) at +0.10 eV.", "The remaining notes are on the crystal's structure and ground state.", "In its magnetic order, a distortion strains the crystal by up to 0.3%, which is averaged out in the structure that is given.", "Spin–orbit coupling takes the ground state's density of states at the Fermi level from 0.42 to 0.52 per eV per atom.", "Its orders lie further apart than couplings of spins could put them, mostly by their fillings of the 5f orbitals, so the order is in doubt."]}, "run_times": {"this_property": ["Our DFT code, r²SCAN single point with density of states (6 atoms, 405 k-points, 2,560-point k-mesh for the density of states, spin-polarised): 20 s on 16 vCPUs (AMD EPYC)."]}}